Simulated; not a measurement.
{"formula": "Cs3CrBr6", "space_group": "P2_1/c", "property": "magnetic ground state among collinear orders", "method": {"name": "r²SCAN+U+rVV10 (U = 1 eV on Cr)", "program": "dft", "known_error": "On oxides and halides with a U in our tests, it told rightly whether a magnet has a net moment or is an antiferromagnet in 158 of 184, missed measured ordered moments by 0.3 μB on average, and gave an order to 10 of 11 that really have none. Its competing phases and elements may have used any of our builds. Put on one zero, their energies agreed within 0.13 meV per atom in nine of ten, but about one magnetic run in fifty ended in another state."}, "notes": ["The moments are spins alone, and a site's is that within a sphere whose radius is about 0.4 of its atom's shortest bond.", "In our tests on five chlorides and bromides, the gap in r²SCAN with a U was up to 1.5 eV too narrow."], "caution": "Some of these results are doubtful; see the notes after them.", "structure": {"cell": {"a": 7.781, "b": 8.489, "c": 14.015, "beta": 123.82}, "sites": [["Cs", "2a", 0, 0, 0], ["Cs", "4e", 0.2817, 0.0691, 0.7542], ["Cr", "2d", 0.5, 0, 0.5], ["Br", "4e", 0.2217, 0.0164, 0.2882], ["Br", "4e", 0.2548, 0.6525, 0.0301], ["Br", "4e", 0.3816, 0.2423, 0.0362]], "relaxed_in": "r²SCAN+U+rVV10 (U = 1 eV on Cr)", "starting_structure": "a calculated one from the Alexandria database"}, "values": {"magnetic_order": "antiferromagnetic", "kind_of_order_is_decided_in_this_method": false, "net_moment_μB_per_formula_unit": 0.0, "site_moments_μB": {"Cr": [2.91, -2.91]}, "list_of_orders": [{"order": "spins opposed in all of the Cr–Cr pairs at 7.78 Å and none at 8.18 Å", "energy_meV_per_magnetic_atom": -0.3}, {"order": "spins opposed in all of the Cr–Cr pairs at 7.78 Å and all at 8.18 Å", "energy_meV_per_magnetic_atom": -0.2}, {"order": "spins opposed in none of the Cr–Cr pairs at 7.78 Å and half at 8.18 Å", "energy_meV_per_magnetic_atom": -0.2}, {"order": "the ground state's order (spins opposed in none of the Cr–Cr pairs at 7.78 Å and all at 8.18 Å)", "energy_meV_per_magnetic_atom": -0.1}, {"order": "parallel spins", "energy_meV_per_magnetic_atom": 0}]}, "ground_state": {"method": "r²SCAN+U+rVV10", "program": "dft", "energy_above_hull_meV_per_atom": 56}, "notes_on_the_results": {"notes": ["By their coarse meshes of k-points, the list's energies can be several meV off.", "The magnetic order is undecided, since the lowest states are too close to rank with confidence. One of them has a net moment of 3.0 μB per formula unit, and the values are for another. Spins are parallel out to 7.78 Å, and opposed in all of the Cr–Cr pairs at 8.19 Å and in none at 8.49 Å. The spins form alternating (001) layers, 5.8 Å apart. With its spins parallel, the net moment is 3.00 μB per formula unit, which counts the spin outside the spheres too. The spins lie 7.8 Å or more apart and hardly couple, so they would be paramagnetic at all but the lowest temperatures.", "This is the lowest state found from seven collinear starts. The list's distances and energies, per Cr, are from rougher runs with fewer k-points, on the structure relaxed from parallel spins. With the full k-points, and relaxed only where that promised a gain, this state lies 0.1 meV per Cr below parallel spins. Relaxing this order promised next to no gain, so its structure is the one to which the parallel start relaxed. The order that is lowest in the list has no final run to set against this one, so the pattern of the opposed spins is in doubt. In the rougher runs, an opposed order at −0.2 meV per Cr has a gap in r²SCAN+U+rVV10 that is 0.10 eV wider than parallel spins'. The list leaves out further states, from 0.0 up."]}}